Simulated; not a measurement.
{"reaction": "RuH2(CO)4 → Ru(CO)4 + H2", "what": "Reductive elimination of H–H from tetracarbonyldihydridoruthenium, in the gas", "ligands": {"CO": "carbonyl"}, "about": "Each species is calculated as one uncharged molecule in vacuum, in its lowest form found, whatever its form in a real solid, liquid or vapour. Molecules are chosen to fill series, and some have never been made.", "method": {"program": "The DFT code, in Gaussian basis sets, with all electrons and scalar relativity (X2C).", "structures": "Shapes, conformers and spins were searched with the learned potential OrbMol-v2. The lowest few of each spin were then relaxed in PBE0-D3(BJ), which also gave the harmonic vibrations. That used x2c-TZVPPall on C and H, and the energies' basis on other atoms.", "energies": "Single points on those structures, each with a search for lower electronic states, in x2c-TZVPPall (quadruple zeta from K on) with added diffuse functions, and with no counterpoise correction. Open shells are unrestricted, and so is a singlet where that lowers it. Each species has the spin that is lowest in ωB97M-V, which is the main method. ωB97M(2) is a double hybrid. Its second-order term can fail badly for a partly filled d shell, above all in the first row.", "CCSD(T)": "On restricted Hartree–Fock orbitals, in x2c-TZVPPall, plus MP2's change on going to x2c-QZVPPall with added diffuse functions. Hf to Hg instead have cc-pwCVTZ-PP and cc-pwCVQZ-PP, with core potentials. The valence is correlated, with any shells just under it, and the rest is frozen. It isn't extrapolated to a complete basis.", "thermal_terms": "An ideal gas at 1 bar, of rigid rotors with PBE0-D3(BJ)'s unscaled harmonic vibrations. The entropy of modes under about 100 cm⁻¹ is damped by Grimme's formula. Only one conformer counts, so entropies and free energies of floppy molecules are rough. All the methods share these terms, and the spin–orbit shift.", "charges_and_bond_orders": "Intrinsic charges and spin populations come from the DFT code's own form of intrinsic atomic orbitals, and bond orders are Wiberg–Mayer indices in similar orbitals.", "spin_orbit_coupling": "Its shift is that of self-consistent two-component PBE0, in a triple-zeta basis with spin–orbit core potentials on heavy atoms. A light degenerate radical has its first-order lowering instead, and a free F, Cl or Br atom has its hydride's shift plus that lowering (an atom's from the DFT code's built-in PBE atom)."}, "check_against_measurements": "This reaction counts as unchecked, as the check had too few cases like it. On 16 measured enthalpies of reductive elimination (of H2, CH4, SiH4 or a halogen, mostly from groups 13 and 14), ωB97M-V is off by a mean of 11 kJ/mol (3.7%), and passes the marks that were set beforehand.", "check_of_the_search": "Of 139 random reactions that were searched again, with 2.5 times the effort and other random starts, 0 of 263 species and 2 of 32 saddles came out over 4 kJ/mol lower. The largest fall in a barrier was 41 kJ/mol (13%). The reaction enthalpies moved by a mean of 0.1 kJ/mol (0.04%). That leaves out 1 whose repeat hadn't ended.", "products_less_reactants": {"enthalpy_at_298_K_kJ_per_mol": {"ωB97M-V": 117.5, "PBE0-D3(BJ)": 102.0, "r²SCAN-D4": 98.5, "ωB97M(2)": 112.4, "CCSD(T)": 107.9}, "agreement": "The 5 values agree on its sign. They span 19 kJ/mol, or 16% of ωB97M-V's.", "its_parts_kJ_per_mol": {"ωB97M-V electronic energy": 125.7, "spin–orbit shift": -0.1, "PBE0-D3(BJ) zero-point energy": -15.7, "heating to 298 K": 7.6}, "PBE0-D3(BJ)_entropy_at_298_K_J_per_mol_K": 126, "ωB97M-V_Gibbs_energy_at_1_bar_kJ_per_mol": {"298 K": 80, "500 K": 54, "700 K": 28}, "D3(BJ)_dispersion's_part_of_PBE0's_value_kJ_per_mol": 2.8}, "barrier": {"path": "One step, in the reactant's spin, in which a hydrogen moves from the centre to the ligand, which leaves. No other mechanism was searched, and one may be faster.", "no_result": "The learned potential OrbMol-v2 found a saddle point, but neither PBE0-D3(BJ) nor ωB97M-V gave one from it that joins these reactants and products. That doesn't show that there is none."}, "species": [{"species": "RuH2(CO)4", "name": "tetracarbonyldihydridoruthenium", "formula": "C4H2O4Ru", "spin": "singlet", "spins_tried": ["singlet", "triplet", "quintet"], "starts_relaxed": {"by the learned potential": 26, "by DFT, until clearly higher": 3}, "in_PBE0-D3(BJ)": {"bonds_to_the_centre": [{"ligand": "H", "count": 2, "distances_Å": {"Ru–H": 1.634}, "bond_order": 0.55, "relaxed_force_constant_N_per_m": 222, "ligand's_intrinsic_charge_e": -0.18}, {"ligand": "CO", "count": 2, "distances_Å": {"Ru–C": 1.93}, "bond_order": 0.76, "relaxed_force_constant_N_per_m": 262, "ligand's_intrinsic_charge_e": -0.01}, {"ligand": "CO", "count": 2, "distances_Å": {"Ru–C": 1.964}, "bond_order": 0.72, "relaxed_force_constant_N_per_m": 230, "ligand's_intrinsic_charge_e": -0.05}], "angles_degrees": {"C–Ru–C": [97, 101, 158], "C–Ru–H": [82, 88, 171], "H–Ru–H": [82]}, "centre's_charge_e": {"intrinsic": 0.49, "Bader": 0.75}, "dipole_moment_D": 0.78, "highest_filled_level_eV": -8.29, "orbital_gap_eV": 7.05, "zero_point_energy_kJ_per_mol": 128.2, "entropy_at_298_K_J_per_mol_K": 413, "strongest_harmonic_infrared_bands_[cm⁻¹,km/mol]": [[709, 104], [768, 84], [797, 125], [2150, 2432], [2161, 597]], "atoms_Å": "Ru 0.000 0.000 0.000; H -0.359 0.771 -1.395; H -0.195 1.498 0.624; C -1.923 -0.015 0.160; O -3.050 0.070 0.222; C 1.757 0.697 -0.393; O 2.742 1.191 -0.651; C 0.168 -1.667 -1.024; O 0.250 -2.596 -1.667; C 0.398 -0.646 1.812; O 0.620 -0.959 2.878"}}, {"species": "Ru(CO)4", "name": "tetracarbonylruthenium", "formula": "C4O4Ru", "spin": "singlet", "spins_tried": ["singlet", "triplet"], "starts_relaxed": {"by the learned potential": 22, "by DFT, until clearly higher": 2}, "in_PBE0-D3(BJ)": {"bonds_to_the_centre": [{"ligand": "CO", "count": 2, "distances_Å": {"Ru–C": 1.939}, "bond_order": 0.83, "relaxed_force_constant_N_per_m": 220, "ligand's_intrinsic_charge_e": -0.02}, {"ligand": "CO", "count": 2, "distances_Å": {"Ru–C": 1.909}, "bond_order": 0.94, "relaxed_force_constant_N_per_m": 242, "ligand's_intrinsic_charge_e": -0.09}], "angles_degrees": {"C–Ru–C": [92, 141, 168]}, "centre's_charge_e": {"intrinsic": 0.21, "Bader": 0.61}, "dipole_moment_D": 0.98, "highest_filled_level_eV": -6.85, "orbital_gap_eV": 3.72, "zero_point_energy_kJ_per_mol": 86.2, "entropy_at_298_K_J_per_mol_K": 409, "strongest_harmonic_infrared_bands_[cm⁻¹,km/mol]": [[395, 57], [592, 73], [613, 57], [2081, 1860], [2114, 2172]], "atoms_Å": "Ru 0.000 0.000 0.000; C -1.089 0.712 1.438; O -1.777 1.059 2.270; C 1.419 -0.431 1.202; O 2.346 -0.505 1.862; C -0.561 1.379 -1.195; O -0.722 2.298 -1.850; C 0.827 -1.002 -1.440; O 1.247 -1.646 -2.273"}}, {"species": "H2", "name": "hydrogen", "formula": "H2", "smiles": "[H][H]", "spin": "singlet"}], "run_times": ["search over shapes, conformers and spins, with the learned potential OrbMol-v2, 3 runs (2 to 11 atoms): 10 to 78 s each on 4 vCPUs (AMD EPYC).", "PBE0-D3(BJ) relaxations and vibrations, in the DFT code (11 atoms): 281 s on 8 vCPUs (AMD EPYC).", "single points in four functionals, with PBE0's charges and bond orders, in the DFT code (11 atoms): 71 s on 8 vCPUs (AMD EPYC).", "PBE0-D3(BJ) relaxations and vibrations, in the DFT code, 2 runs (2 to 9 atoms): 3 to 430 s each on 4 vCPUs (AMD EPYC).", "single points in four functionals, with PBE0's charges and bond orders, in the DFT code, 3 runs (2 to 9 atoms): 10 to 379 s each on 4 vCPUs (AMD EPYC, Intel Xeon).", "PBE0-D3(BJ) relaxation along soft imaginary modes, and vibrations, in the DFT code (9 atoms): 1,158 s on 4 vCPUs (Intel Xeon).", "PBE0 single points without and with spin–orbit coupling, in the DFT code, 3 runs (2 to 11 atoms): 3 to 28 s each on 4 vCPUs (AMD EPYC, Intel Xeon).", "CCSD(T) in a triple-zeta basis, and MP2 in a quadruple-zeta one, in the DFT code, 2 runs (9 to 11 atoms): 117 to 128 s each on 16 vCPUs (AMD EPYC).", "CCSD(T) in a triple-zeta basis, and MP2 in a quadruple-zeta one, in the DFT code (2 atoms): 3 s on 4 vCPUs (AMD EPYC).", "search for the saddle point, with the learned potential OrbMol-v2 (11 atoms): 119 s on 4 vCPUs (AMD EPYC).", "PBE0-D3(BJ) saddle search and vibrations, in the DFT code (11 atoms): 125 s on 8 vCPUs (AMD EPYC).", "ωB97M-V saddle search, relaxations and vibrations, in the DFT code (11 atoms): 459 s on 8 vCPUs (AMD EPYC)."]}